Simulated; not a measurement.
{"formula": "TlCuPaS3", "space_group": "Cmcm", "property": "effective masses", "method": {"name": "r²SCAN without spin–orbit coupling or phonons, as the bare bands' conductivity masses, averaged over each edge's carriers at 300 K", "program": "The DFT code and BoltzTraP2 26.3.1"}, "notes": ["A carrier's mass is the harmonic mean over directions.", "The distance to the next band is the least at one k-point, among the states within 0.1 eV of the edge.", "The masses are averaged over magnetic domains.", "Spin–orbit coupling splits a degenerate valence top, and can make the holes' density-of-states mass lighter.", "The moments are held in their order, which a real crystal may have lost at 300 K. Another order, even of nearly the same energy, can halve or double a heavy mass.", "Values are capped at 50 mₑ. A heavier mass is only rough, and the interpolation's noise can make it far too light.", "In reality an actinide's 5f bands are much changed by spin–orbit coupling and by correlation, which are left out, so the figures for any edge that is made of them are only a rough guide.", "The remaining notes are on the crystal's structure and ground state.", "Few compounds of Pa have been made, so a missing competing phase is likelier than usual.", "A partly filled 5f shell has several states in r²SCAN, and a calculation can end in one that is up to 0.1 eV per atom above the lowest, with another gap and another ranking of the magnetic orders.", "r²SCAN puts the filled 5f levels of protactinium too high and the empty ones too low, so the real gap may be much wider than r²SCAN's.", "The ground state's two gaps alone don't show whether spin–orbit coupling has inverted the bands.", "With spin–orbit coupling a gap in r²SCAN is usually too narrow, unless the bands are inverted, so it needn't be nearer the real one than the gap without.", "r²SCAN can choose the wrong magnetic order, or give one to a crystal that really has none."], "caution": "Some of these results are doubtful; see the notes after them.", "structure": {"cell": {"a": 4.023, "b": 14.009, "c": 10.452}, "sites": [["Tl", "4c", 0, 0.2552, 0.25], ["Cu", "4c", 0, 0.5351, 0.25], ["Pa", "4a", 0, 0, 0], ["S", "4c", 0, 0.9406, 0.25], ["S", "8f", 0, 0.3755, 0.5645]], "relaxed_in": "r²SCAN", "starting_structure": "a calculated one from the Open Quantum Materials Database"}, "values": {"electron_mass_mₑ": 6.0, "electron_masses_by_direction_mₑ": {"along a": 4.2, "along b": 5.5, "along c": 13}, "electron_density_of_states_mass_mₑ": 8.6, "effective_density_of_conduction_states_at_300_K_per_cm3": 6.3e+20, "distance_to_the_next_conduction_band_of_its_spin_eV": 0.0, "hole_mass_mₑ": 35, "hole_masses_by_direction_mₑ": {"along a": 16, "along c": "over 50", "along b": "over 50"}, "hole_density_of_states_mass_mₑ": 23, "effective_density_of_valence_states_at_300_K_per_cm3": 2.7e+21, "distance_to_the_next_valence_band_of_its_spin_eV": 0.0}, "ground_state": {"method": "r²SCAN", "program": "dft", "energy_above_hull_meV_per_atom": 0, "magnetic_order": "antiferromagnetic"}, "notes_on_the_results": {"notes": ["Spin–orbit coupling, which is left out, takes much of r²SCAN's gap, so the real masses may be far from these, and even several times lighter.", "Holes: 15.9 mₑ along a, 73 along c and 100 along b, with a harmonic mean of 34.7. Their density-of-states mass, with all bands and valleys, is 22.6 mₑ. Two bands of one spin meet at the edge, to within 5 meV.", "The gap of these bands, 0.65 eV, is well under HSE06's, 2.24, so their edges may be other states than the real ones, or have other shapes.", "The magnetic cell is twice as large as the crystal's primitive cell. That folds the bands, so the next band can be the same one, brought from another wavevector.", "The remaining notes are on the crystal's structure and ground state.", "The ground state's moments on protactinium are the spins alone, without the orbital moments that spin–orbit coupling brings. The real moments on protactinium, and their order, may be quite different, or they may vanish."], "on_the_method": {"known_error": "We have no test on magnets or on bands as narrow as its electrons' and holes', whose masses depend strongly on the functional, and whose real carriers often hop as small polarons."}}, "run_times": {"this_property": ["r²SCAN single point with band energies, 6 runs (24 atoms, 72 k-points, spin-polarised): from 38 s (bands at 2 k-points) to 2.6 min (bands at 320 k-points) on 16 vCPUs (AMD EPYC), summing to 10 min.", "BoltzTraP2, band interpolation and Boltzmann transport (24 atoms, 22 bands, 481 irreducible k-points): 7 s on 4 vCPUs (AMD EPYC).", "Together these used 2.7 vCPU-hours."]}}